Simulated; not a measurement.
{"formula": "FrYTe2", "space_group": "R-3m", "property": "spin–orbit splittings at the band edges", "method": {"name": "r²SCAN with spin–orbit coupling", "program": "dft", "known_error": "In our tests on 11 semiconductors with no atom heavier than tellurium, r²SCAN's split-off energies were typically 5% under the measured ones (in Carrier and Wei, arXiv:cond-mat/0403409), while its gaps are usually too narrow, and its spin splittings have had only one test against measurement (Sakano et al., arXiv:1205.3005)."}, "notes": ["The bands, and so the gap, were made self-consistent with spin–orbit coupling, with no atom moved.", "The crystal has an inversion, which with time reversal keeps every level twofold, so no band's spins are split.", "Coordinates of k are in the reciprocal axes of the conventional cell.", "The remaining notes are on the crystal's structure and ground state.", "Nearly all the compounds of Fr from which the hull is built are copies of like elements' compounds, so a missing competing phase is likelier than usual.", "The gap in r²SCAN+rVV10 is typically 20 to 30% too narrow, by our tests.", "With spin–orbit coupling a gap in r²SCAN+rVV10 is usually too narrow, so it needn't be nearer the real one than the gap without."], "values": {"r²SCAN_gap_without_the_coupling_eV": 1.6, "r²SCAN_gap_with_the_coupling_eV": 1.32, "valence_top_at": "Γ", "conduction_bottom_at": "zone-boundary point k = (0, 0.5, 1)", "valence_split_off_energy_eV": 0.9, "valence_spin_splitting_meV": 0, "valence_spin_splitting_coefficient_α_eV_Å": 0, "conduction_spin_splitting_meV": 0, "conduction_spin_splitting_coefficient_α_eV_Å": 0}, "structure": {"cell": {"a": 4.51, "c": 27.083}, "sites": [["Fr", "3a", 0, 0, 0], ["Y", "3b", 0, 0, 0.5], ["Te", "6c", 0, 0, 0.2292]], "relaxed_in": "r²SCAN+rVV10", "starting_structure": "a guess, made by putting other elements into another crystal's structure, with its cell estimated from like compounds, by learned potentials and a fit to DFT's volumes"}, "ground_state": {"method": "r²SCAN+rVV10", "program": "dft", "energy_above_hull_meV_per_atom": 0, "magnetic_order": "none"}, "notes_on_the_results": {"notes": ["Without the coupling, the valence edge at Γ has three levels within 262 meV. With it, the second pair of levels there lies 146 meV lower than the first, and the third 1.00 eV lower. That fits one threefold level which the crystal field has split, with a split-off energy of 902 meV, though the levels' orbitals weren't examined.", "Without the coupling, the conduction edge isn't a threefold level that lies clear of the other bands, so it gets no split-off energy."]}, "run_times": {"this_property": ["r²SCAN single point, 2 runs (4 atoms): 6 s (50 k-points) and 8 s (256 k-points) on 4 vCPUs (Intel Xeon).", "r²SCAN single point with band energies, 2 runs (4 atoms, 50 k-points): 6 s (bands at 13 k-points) and 14 s (bands at 48 k-points) on 4 vCPUs (Intel Xeon).", "r²SCAN+SOC single point with band energies (4 atoms, 50 k-points, with a search for the band edges over many further k-points): 40 s on 16 vCPUs (Intel Xeon).", "Together these used 13 vCPU-minutes."]}}